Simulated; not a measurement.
{"subject": "Segregation of In to the coincidence interface of Mo(110) with N-terminated TiN(111)", "series": ["Guests at the coincidence interface of Mo(110) with N-terminated TiN(111), in which the guest changes", "In at the interfaces of Mo (bcc), in which the other material or the faces that meet changes"], "method": "Plane-wave PAW r²SCAN, at a cutoff of 510 eV, with no spin–orbit coupling, zero-point energy or entropy. The periodic cell has 174 sites and one guest for every 0.98 nm² of the interface, 7.7 Å from its images. Its size is fixed, and its second interface, whose atoms are held, is 12.5 Å away across the Mo. The learned potential PET-MAD proposed forms at the interface from 42 starts. r²SCAN relaxed 7 of those forms, mostly the likeliest to be lowest. The perfect crystal, in a cell of 128 sites, was searched likewise. The starts had the guest both on sites and in holes, and an atom that it replaces goes to the perfect crystal. A guest beside a vacancy wasn't tried, and a large one may lie lower there. Nor was it tried on the sites of the TiN or inside that, where it may lie lower. Relaxations ran to 0.015 eV/Å, looser than the program's default, on 4 k-points with a Gaussian smearing of 0.25 eV. Each energy is a single point on 27 k-points, at a smearing of 0.15 eV, with a search for lower electronic states, extrapolated to no smearing. In those the program solves a few k-points and interpolates to the rest, which isn't its default, and the search's trials take a coarser mesh. The other cells' meshes are about as dense. The other methods are such single points on r²SCAN's lowest structures, scaled to their own volume of Mo: PBEsol (480 eV, lengths × 0.9932) and RPBE (480 eV, lengths × 1.008). Neighbours are an element's atoms up to 1.25 times as far as its nearest. A segregation energy is a form's energy less that of the guest's lowest form in the perfect crystal, so a negative one means that the interface binds it. Whether the guest would dissolve or precipitate isn't tested.", "known_errors": "In our tests on 6 cases at interfaces, twice the area moved the lowest segregation energy by 0.04 eV on average (8% of the mean size, and at most 0.11 eV), and the change in the work of separation by 0.07 eV on average (8% of the mean size, and at most 0.18 eV). Harder searches on other potentials found a form over 0.05 eV lower, in the bulk or at the interface, in none of 20 random cases, and on the faces in 4 of 20. None of those tests had a compound wire or SiO2. ", "lab_check": "Too few measurements could be compared to pass or fail our segregation energies at interfaces. Against the only one, a loosely measured enthalpy at Al's interface with Al₂O₃, r²SCAN bound the guest too weakly, by 57% of the measured size.", "clean_interface": {"method": "r²SCAN", "surface_cells_of_wire_and_partner": [14, 13], "angle_between_their_shortest_lattice_vectors_deg": 0.8, "wire_strain_percent": 0, "partner_principal_strains_percent": [0.2, -2.7], "wire_thickness_A": 12.5, "partner_thickness_A": 8.9, "wire_atoms_in_a_full_layer": 14, "wire_atoms_added_at_the_interface": -1, "wires_outer_layers": [{"atoms": 13, "spacing_from_the_partners_first_layer_A": 1.27}], "pairs_across_the_interface": {"Mo-N": {"shortest_A": 2.07, "within_2.7_A": {"pairs_per_nm2": 39.7, "mean_A": 2.13}}, "Mo-Ti": {"shortest_A": 2.92, "within_3.77_A": {"pairs_per_nm2": 39.7, "mean_A": 3.05}}}, "work_of_separation_J_m2": 5.24, "parted_face": "The faces keep the interface's own arrangement or number of atoms, so they aren't both perfect.", "work_of_adhesion_against_a_perfect_face_J_m2": 4.75, "work_of_parting_one_layer_within_the_wire_J_m2": 5.84, "found_by": "learned potentials' searches over translations and the number of the wire's atoms, with the lowest forms relaxed in r²SCAN. The orientation and termination were chosen, and the interface was kept sharp."}, "in_the_perfect_crystal": [{"form": "in place of Mo", "r²SCAN": {"site_without_the_guest": {"neighbours": "14 Mo at a mean 2.91 Å", "Voronoi_volume_A3": 15.6}, "guest_to_neighbours_A": {"Mo": [2.8, 2.8, 2.81, 2.81, 2.81, 2.81, 2.81, 2.81, 3.13, 3.13, 3.13, 3.13, 3.13, 3.13]}, "guest_Voronoi_volume_A3": 16.5, "largest_move_of_the_host_A": 0.08, "guest_Bader_charge_e": -0.07}}], "at_the_interface": [{"form": "in place of Mo, 3.0 Å from the plane", "such_places_per_nm2": 1.02, "r²SCAN": {"site_without_the_guest": {"neighbours": "13 Mo at a mean 2.92 Å", "Voronoi_volume_A3": 16.2}, "guest_to_neighbours_A": {"Mo": [2.75, 2.79, 2.8, 2.81, 2.81, 2.86, 2.86, 2.96, 3.13, 3.14, 3.15, 3.16, 3.25], "N": [3.75, 4.03, 4.12]}, "guest_Voronoi_volume_A3": 17.3, "largest_move_of_the_host_A": 0.16, "guest_Bader_charge_e": -0.11, "segregation_energy_eV": -0.42}}, {"form": "in place of Mo, 3.0 Å from the plane", "such_places_per_nm2": 1.02, "r²SCAN": {"site_without_the_guest": {"neighbours": "13 Mo at a mean 2.91 Å", "Voronoi_volume_A3": 16.1}, "guest_to_neighbours_A": {"Mo": [2.75, 2.79, 2.8, 2.81, 2.82, 2.86, 2.87, 3.03, 3.04, 3.12, 3.15, 3.16, 3.23]}, "guest_Voronoi_volume_A3": 17.3, "largest_move_of_the_host_A": 0.18, "guest_Bader_charge_e": -0.12, "segregation_energy_eV": -0.37}}, {"form": "in place of Mo, 3.0 Å from the plane (the roomiest site)", "such_places_per_nm2": 1.02, "r²SCAN": {"site_without_the_guest": {"neighbours": "12 Mo at a mean 2.89 Å and 3 N at a mean 4.04 Å", "Voronoi_volume_A3": 16.3}, "guest_to_neighbours_A": {"Mo": [2.76, 2.8, 2.81, 2.82, 2.82, 2.85, 2.85, 2.89, 3.13, 3.16, 3.16, 3.23, 3.29], "N": [3.7, 4.14, 4.14]}, "guest_Voronoi_volume_A3": 17.4, "largest_move_of_the_host_A": 0.2, "guest_Bader_charge_e": -0.1, "segregation_energy_eV": -0.35}}, {"form": "in place of Mo, 3.0 Å from the plane", "such_places_per_nm2": 1.02, "r²SCAN": {"site_without_the_guest": {"neighbours": "13 Mo at a mean 2.90 Å", "Voronoi_volume_A3": 16.0}, "guest_to_neighbours_A": {"Mo": [2.75, 2.79, 2.81, 2.82, 2.83, 2.86, 2.86, 2.95, 3.1, 3.13, 3.15, 3.17, 3.18]}, "guest_Voronoi_volume_A3": 17.3, "largest_move_of_the_host_A": 0.17, "guest_Bader_charge_e": -0.11, "segregation_energy_eV": -0.33}}, {"form": "in place of Mo, 3.0 Å from the plane", "such_places_per_nm2": 1.02, "r²SCAN": {"site_without_the_guest": {"neighbours": "13 Mo at a mean 2.92 Å and 3 N at a mean 4.09 Å", "Voronoi_volume_A3": 16.3}, "guest_to_neighbours_A": {"Mo": [2.8, 2.81, 2.82, 2.82, 2.83, 2.83, 2.84, 2.85, 3.11, 3.15, 3.18, 3.21, 3.26], "N": [3.62, 4.25, 4.33]}, "guest_Voronoi_volume_A3": 17.3, "largest_move_of_the_host_A": 0.16, "guest_Bader_charge_e": -0.09, "segregation_energy_eV": -0.28}}, {"form": "in place of Mo, 2.9 Å from the plane", "such_places_per_nm2": 1.02, "r²SCAN": {"site_without_the_guest": {"neighbours": "13 Mo at a mean 2.91 Å", "Voronoi_volume_A3": 16.0}, "guest_to_neighbours_A": {"Mo": [2.76, 2.79, 2.81, 2.82, 2.84, 2.85, 2.85, 2.9, 3.08, 3.13, 3.15, 3.17, 3.23], "N": [3.73, 3.99, 4.2]}, "guest_Voronoi_volume_A3": 17.2, "largest_move_of_the_host_A": 0.15, "guest_Bader_charge_e": -0.11, "segregation_energy_eV": -0.27}}, {"form": "in place of Mo, 0.6 Å from the plane (the tightest site)", "such_places_per_nm2": 1.02, "r²SCAN": {"site_without_the_guest": {"neighbours": "3 N at a mean 2.13 Å and 10 Mo at a mean 2.96 Å", "Voronoi_volume_A3": 13.3}, "guest_to_neighbours_A": {"N": [2.36, 2.36, 2.4], "Mo": [2.68, 2.69, 2.93, 2.93, 2.94, 3.0, 3.01, 3.04, 3.09, 3.21], "Ti": [3.26, 3.26, 3.28]}, "guest_Voronoi_volume_A3": 14.7, "largest_move_of_the_host_A": 0.14, "guest_Bader_charge_e": 0.59, "segregation_energy_eV": 0.98}}], "lowest_form": {"segregation_energy_eV": {"r²SCAN": -0.42, "PBEsol": -0.4, "RPBE": -0.4}, "agreement": "The methods agree on the sign. In r²SCAN, PBEsol and RPBE the interface binds the guest. They span 0.02 eV, or 5% of the largest."}, "cohesion": {"method": "The cell is parted between its two materials by 13 Å of vacuum, with a dipole correction, and relaxed. The change in the work of separation is the guest's energy on the faces less that in its lowest form at the interface (Rice and Wang's measure), so a positive one strengthens it and a negative one embrittles it. This is ideal brittle parting, with no plasticity, and it matters only as far as the guest gathers there. r²SCAN relaxed 4 of the potential's forms on the faces. Some places that would also draw an added Mo atom out of the perfect crystal aren't counted for an added guest. The two materials stay joined at the cell's second interface.", "lab_check": "This sort missed its lab check, of the sign of a guest's effect on adhesion. With the guest in the lowest form that counted on either face, r²SCAN (in some cases r²SCAN+rVV10) had the right sign in 12 of 13 cases where it lowers a measured adhesion, and in 6 of 11 where it raises one (3 of 11 before we found values on oxides' faces unsound, and stopped counting them). With the guest kept on the wire's face those were 9 of 13 and 9 of 11. Most of the measurements are loose, and a bare face can be far more reactive than a real one.", "doubts": ["Some of these results are doubtful; see the notes after them."], "with_the_guest_on_the_face_of_the_wire": {"form": "in place of Mo, 0.4 Å beyond the outermost plane of the face of Mo", "r²SCAN": {"site_without_the_guest": {"neighbours": "9 Mo at a mean 2.87 Å"}, "guest_off_that_site_A": 0.49, "guest_to_neighbours_A": {"Mo": [2.89, 2.9, 2.98, 3.01, 3.03, 3.08, 3.17, 3.26, 3.44]}, "largest_move_of_the_host_A": 0.16, "guest_Bader_charge_e": -0.12, "change_in_work_function_eV": 0.02, "segregation_energy_eV": -2.61}, "change_in_work_of_separation_eV_per_guest": {"r²SCAN": -2.19, "PBEsol": -2.19, "RPBE": -2.16}}, "with_the_guest_on_the_face_of_the_other_material": {"form": "added, 1.9 Å beyond the outermost plane of the face of TiN", "r²SCAN": {"guest_to_neighbours_A": {"N": [2.54, 2.55, 2.55], "Ti": [3.3, 3.31, 3.32]}, "largest_move_of_the_host_A": 0.08, "guest_Bader_charge_e": 0.8, "change_in_work_function_eV": -1.06}}, "notes_on_the_results": {"doubts": ["Relaxed again without the guest, the host of the form on the Mo ends in another form, 1.34 eV below the clean parted cell in r²SCAN. The guest's energies there count from that host. If it takes that form only once the guest has gone, they're too high by as much.", "So its faces are metastable, and the value of a guest that disturbs them is unsure by up to about 1.4 eV."]}}, "structure": {"about": "The lowest form at the interface, relaxed in r²SCAN, in Å, from the guest outwards. The interface is normal to z.", "cell": [[7.276, 2.573, 0.0], [-1.819, 12.863, 0.0], [-0.276, -3.55, 21.373]], "atoms": "In 0.00 0.00 0.00; Mo -0.39 1.34 2.37; Mo -0.92 -1.26 -2.31; Mo 0.95 -2.63 -0.04; Mo -2.81 0.06 -0.04; Mo 2.81 0.03 -0.07; Mo 0.96 1.38 -2.31; Mo -0.85 2.73 -0.02; Mo 1.38 -1.30 2.26; Mo 1.82 -1.23 -2.23; Mo -1.83 -2.55 -0.04; Mo -1.66 -1.35 2.31; Mo -1.76 1.35 -2.26; Mo 1.87 2.65 -0.03; Mo 2.63 1.19 2.30; N 1.14 0.43 3.55; N -1.85 0.43 3.56; N -0.17 -2.15 3.51; Mo -3.34 1.21 2.30; Mo 0.03 -3.83 -2.26; Mo 3.64 -2.55 0.00; Mo -3.55 2.69 -0.06; Mo 0.01 0.07 -4.49; Mo -0.11 -3.91 2.26; Mo 3.67 1.35 -2.28; Mo 0.05 3.93 -2.26; Mo 0.97 3.79 2.33; N -0.50 3.02 3.60; Ti -0.32 -0.43 4.77; Mo -2.01 3.78 2.30; N 2.75 -2.18 3.53; N -3.15 -2.14 3.53; Mo -2.69 -3.82 -2.26; Mo -0.89 -5.12 0.00; Mo 0.94 -2.52 -4.45; Mo 2.78 -3.82 -2.26; Mo 2.75 0.07 -4.47; Mo -2.72 0.08 -4.50; Mo -2.69 3.92 -2.27; N 2.49 3.00 3.57; Mo -0.87 2.65 -4.52; Mo 2.77 3.93 -2.28; Mo 2.79 -3.93 2.27; Mo 1.01 5.24 -0.03; Ti 1.05 2.14 4.81; Mo -3.00 -3.91 2.27; Mo -1.79 -2.52 -4.47; Mo 1.87 -5.12 0.00; Ti 2.64 -0.43 4.76; Mo -1.73 5.24 -0.03; Mo 1.84 2.64 -4.51; Ti -1.90 2.12 4.83; N -3.44 2.96 3.59; Ti 1.24 -3.04 4.77; Ti -3.28 -0.42 4.80; Ti -1.69 -3.03 4.76; N 1.30 -4.78 3.56; N -0.39 1.26 5.99; N -1.59 -4.77 3.55; N 1.18 -1.32 5.95; Mo 3.67 -2.51 -4.43; Mo -3.58 2.63 -4.50; N -1.76 -1.32 5.96; N 2.56 1.26 5.97; N 0.92 5.52 3.60; Ti -0.49 4.68 4.87; Mo -0.86 -5.10 -4.45; Mo -0.88 -1.22 -6.69; Mo -0.86 6.48 -2.26; Mo 0.96 1.34 -6.73; Mo 0.97 5.21 -4.51; Mo 1.87 -1.20 -6.62; Mo -1.78 -6.38 -2.25; N -3.34 1.27 6.03; Mo 1.28 -6.52 2.29; Mo 1.88 -5.09 -4.46; Mo -1.61 -6.51 2.27; Mo -1.75 5.20 -4.49; Mo -1.75 1.34 -6.76; Mo 1.87 6.49 -2.27; Mo 2.36 6.34 2.28; N -0.22 -3.90 5.99; Ti 2.44 4.69 4.84; N 0.99 3.83 6.05; N 4.21 -4.79 3.58; Ti 1.12 0.39 7.22; Ti -0.17 -5.62 4.83; N -1.95 3.83 6.06; Ti -1.84 0.38 7.22; Ti -0.27 -2.19 7.22; Ti -3.42 4.67 4.85; Mo 0.05 -3.80 -6.64; N 2.71 -3.91 6.01; Mo 3.69 1.33 -6.71; N -3.15 -3.89 5.97; Mo 0.03 3.95 -6.79; Ti -0.46 2.95 7.27; Ti 2.75 -5.62 4.84; Ti 2.66 -2.19 7.24; Ti -3.11 -5.62 4.80; Mo -2.65 -7.66 -0.01; Mo -2.69 -3.79 -6.66; Mo 2.78 -3.81 -6.66; N -0.17 -7.35 3.59; Ti -3.21 -2.18 7.21; Ti 2.49 2.95 7.25; Mo -2.68 3.95 -6.77; Mo 2.78 3.93 -6.80; N -0.34 -0.46 8.42; Ti -3.39 2.95 7.31; Ti 1.25 -4.77 7.28; N 1.05 2.10 8.48; N 2.60 -0.46 8.41; Ti -1.69 -4.76 7.26; N 1.29 -6.48 6.05; N -1.90 2.10 8.52; N -1.63 -6.48 6.03; Mo -0.01 -0.03 -9.01; N 1.20 -3.03 8.45; N -3.28 -0.47 8.45; N -1.73 -3.03 8.42; N 2.40 6.40 6.06; Mo 1.04 -2.40 -8.76; Ti 0.95 5.53 7.33; Mo -0.88 2.59 -8.89; Mo 2.79 7.77 -4.48; Mo 2.81 -0.02 -8.98; Mo -0.85 6.51 -6.75; Mo -2.78 -0.08 -9.02; Mo -1.64 -2.61 -8.94; Mo 1.79 2.58 -8.95; Mo 1.86 6.53 -6.75; Ti 4.19 -4.76 7.31; Ti -0.39 1.22 9.68; Ti 1.14 -1.28 9.62; N -0.50 4.67 8.58; Ti -1.77 -1.31 9.65; Mo 3.67 -2.51 -8.85; Mo -3.55 2.59 -8.91; Mo -3.60 6.49 -6.66; N 2.44 4.67 8.54; Ti 2.56 1.23 9.67; N -0.20 -5.62 8.54; Mo -0.95 -5.17 -8.83; Ti -3.33 1.21 9.72; Ti -0.16 -7.33 7.34; Ti -0.28 -3.84 9.64; N 1.41 -1.02 -10.35; Ti 1.00 3.80 9.74; N -1.45 -1.05 -10.39; Mo 1.10 5.33 -9.07; N 0.00 1.44 -10.50; N 2.72 -5.62 8.57; N -3.14 -5.61 8.48; Mo -1.62 5.30 -9.09; Ti -1.95 3.84 9.81; Ti 2.65 -3.86 9.68; Ti -3.20 -3.84 9.61; N -0.01 -3.69 -10.20; N 2.95 1.52 -10.40; N -2.96 1.37 -10.56; N 4.28 -1.02 -10.31; N -1.58 3.82 -10.52; N 1.35 3.88 -10.56; N 3.18 -3.91 -10.33; Ti -1.68 -6.45 9.73; Ti 1.25 -6.47 9.84; N -1.61 -8.19 8.58; Mo -0.06 7.95 -9.06; N -0.18 6.37 -10.42; Mo 2.83 7.88 -9.05; Ti 4.21 -6.46 9.79; N 2.71 6.34 -10.40; N -3.04 6.33 -10.37"}, "run_times": ["relaxations with the learned potential PET-MAD, which propose the guest's sites, 3 runs (128 to 174 atoms): 96 to 327 s each on 16 vCPUs (AMD EPYC).", "r²SCAN relaxation, 13 runs (128 to 174 atoms): 151 to 695 s each on 8 vCPUs (AMD EPYC, AMD EPYC 9755, Intel Xeon).", "r²SCAN single point, with a search for lower electronic states, in the DFT code, 2 runs (128 to 174 atoms): 35 to 81 s each on one H200.", "r²SCAN single point, with a search for lower electronic states, in the DFT code, 9 runs (128 to 174 atoms): 499 to 1,547 s each on 16 vCPUs (AMD EPYC, Intel Xeon, Intel Xeon 6975P-C).", "PBEsol stresses of the perfect crystal, for its lattice, in the DFT code (1 atoms): 5 s on 16 vCPUs (AMD EPYC).", "PBEsol single point, with a search for lower electronic states, in the DFT code, 3 runs (128 to 174 atoms): 269 to 896 s each on 16 vCPUs (AMD EPYC, Intel Xeon).", "RPBE stresses of the perfect crystal, for its lattice, in the DFT code (1 atoms): 4 s on 16 vCPUs (AMD EPYC).", "RPBE single point, with a search for lower electronic states, in the DFT code, 3 runs (128 to 174 atoms): 164 to 586 s each on 16 vCPUs (AMD EPYC, Intel Xeon).", "PBEsol single point, with a search for lower electronic states, in the DFT code, 2 runs (174 atoms): 30 to 34 s each on one H200.", "RPBE single point, with a search for lower electronic states, in the DFT code, 2 runs (174 atoms): 33 to 40 s each on one H200.", "r²SCAN relaxation (174 atoms): 18 s on one H200.", "r²SCAN relaxation, 6 runs (174 to 175 atoms): 377 to 1,083 s each on 16 vCPUs (AMD EPYC, Intel Xeon).", "r²SCAN single point, with a search for lower electronic states, in the DFT code, in which at least one calculation stopped for want of memory, 3 runs: 96 to 108 s each on 16 vCPUs (AMD EPYC, Intel Xeon).", "r²SCAN single point, with a search for lower electronic states, in the DFT code, 5 runs (174 to 175 atoms): 93 to 134 s each on one H100.", "PBEsol single point, with a search for lower electronic states, in the DFT code, 5 runs (174 to 175 atoms): 37 to 40 s each on one H100.", "RPBE single point, with a search for lower electronic states, in the DFT code, 5 runs (174 to 175 atoms): 39 to 63 s each on one H100."]}